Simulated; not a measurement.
{"formula": "Sr2Pt3Ga4Ge", "space_group": "P-4m2", "property": "orbital make-up of the electronic states", "method": {"name": "r²SCAN, with Löwdin's projections of the states", "program": "our DFT code", "known_error": "In our tests on 61 crystals, our DFT code and VASP agreed within 0.05 eV on a centre and 1 point on a share nine times in ten, but another choice of orbitals often changes a share by 10 to 60% of itself, and typically moves a centre by 0.1 eV, or by 0.3 for an early metal's d and 0.7 for a metal's p."}, "notes": ["Our DFT code projects the states on free atoms' orbitals, made orthogonal by Löwdin's method, and our own script averages over energy, so counts and shares are approximate.", "A shell's centre is the mean energy of the middle 80% of its filled states, over all its element's atoms, and its marks are the means around their 10% and 90% points. Its count includes its share of the bonds, so a formally empty shell has one too.", "Energies are from the Fermi level, and states are counted down to −12 eV, or −17 for Ga 4s, Ga 4p, Ge 4s and Ge 4p. A shell may have gaps between its marks, so its centre is a mean and needn't be a level. Weight in a distant band can pull a mark far out, and the centre too.", "Densities of states are of both spins, and are converged to about 5%, except beside narrow peaks and in dips. Those at the Fermi level are averaged over about 0.1 eV, so beside a steep edge they take in its tail.", "The rest of the states lies in shells that aren't named, such as most elements' outer s, or in no orbital, as between the atoms. Most metals' empty p shells aren't projected on, so their neighbours' counts and shares take in part of that weight.", "The empty d shell of Sr is projected on for the shares, and not for the counts.", "The d shell of Sr is wide enough to take in part of the neighbours' states, so its weight at the Fermi level can be too high.", "These states are calculated without spin–orbit coupling, which would split Pt 5d."], "structure": {"cell": {"a": 4.384, "c": 10.447}, "sites": [["Sr", "2g", 0, 0.5, 0.2494], ["Pt", "1a", 0, 0, 0], ["Pt", "2g", 0, 0.5, 0.6244], ["Ga", "1c", 0.5, 0.5, 0.5], ["Ga", "1d", 0, 0, 0.5], ["Ga", "2g", 0, 0.5, 0.865], ["Ge", "1b", 0.5, 0.5, 0]], "relaxed_in": "r²SCAN", "starting_structure": "a calculated one from the Alexandria database"}, "values": {"filled_shells": {"Pt 5d": {"electrons_per_atom": 9.1, "centre_eV": -3.43, "lower_mark_eV": -4.9, "upper_mark_eV": -1.9}, "Ga 4s": {"electrons_per_atom": 1.3, "centre_eV": -6.57, "lower_mark_eV": -9.5, "upper_mark_eV": -1.4}, "Ga 4p": {"electrons_per_atom": 2.2, "centre_eV": -3.38, "lower_mark_eV": -7.5, "upper_mark_eV": -0.4}, "Ge 4s": {"electrons_per_atom": 1.4, "centre_eV": -8.37, "lower_mark_eV": -10.8, "upper_mark_eV": -1.9}, "Ge 4p": {"electrons_per_atom": 2.9, "centre_eV": -3.59, "lower_mark_eV": -7.6, "upper_mark_eV": -0.8}}, "states_at_the_fermi_level_per_eV_per_atom": 0.47, "mean_states_per_eV_per_atom_in_ranges_from_the_fermi_level": {"−1.5 to 0 eV": 0.4, "−0.3 to 0 eV": 0.46, "0 to 0.3 eV": 0.46, "0 to 1.5 eV": 0.37}, "shares_at_the_fermi_level_percent": {"Ga 4p": 42, "Sr 4d": 19, "Pt 5d": 18, "Ge 4p": 6, "Ga 4s": 5, "Ge 4s": 2, "the rest": 8}, "states_at_the_fermi_level_per_eV_per_atom_of_its_element": {"Sr 4d": 0.46, "Pt 5d": 0.28, "Ga 4s": 0.064, "Ga 4p": 0.49, "Ge 4s": 0.086, "Ge 4p": 0.27}}, "ground_state": {"method": "r²SCAN", "program": "our DFT code", "energy_above_hull_meV_per_atom": 38, "magnetic_order": "none"}, "notes_on_the_results": {"notes": ["Within 1.5 eV of the Fermi level the density of states, per eV and atom and averaged over about 0.1 eV, is highest (0.48) at −0.05 eV. Within 1.5 eV of the Fermi level it is lowest (0.26) at the upper end of that range."]}, "run_times": {"this_property": ["Our DFT code, r²SCAN single point with density of states, 2 runs (10 atoms, 256 k-points, 1,575-point k-mesh for the density of states): 31 to 33 s each on 16 vCPUs (AMD EPYC).", "Of these, the runs added for the analysis of the shells (methods run: r²SCAN) used 8.3 vCPU-minutes.", "Of these, the runs added for the analysis of the Fermi level (methods run: r²SCAN) used 8.8 vCPU-minutes.", "A calculation may also rest on runs that weren't added for it."]}}